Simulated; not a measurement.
{"property": "core-level binding energies and their shifts (XPS)", "surface": "Si(100)-(2×1), with one Cl on each dimer atom", "species": "AlCl3 (aluminium trichloride), adsorbed whole. Its Al is bonded to 1 Cl of the surface.", "structure_from": "r²SCAN+rVV10 in our DFT code relaxed it, after a search with a learned potential. It's the lowest structure found in which the adsorbate stays whole, and its reactions, which may lead lower, weren't searched for. In that functional it lies at -0.48 eV from the clean slab and the free adsorbate.", "series": ["Core levels after adsorption of the methylaluminium chlorides on Si(100)-(2×1), with one Cl on each dimer atom, changing the number of Cl", "Core levels after adsorption of compounds of Al on Si(100)-(2×1), with one Cl on each dimer atom, changing the ligands", "Core levels after adsorption of the compounds MCl3 on Si(100)-(2×1), with one Cl on each dimer atom, changing the central atom M", "Core levels after adsorption of AlCl3 on the Cl-ended (100) faces of Si and Ge, changing the share of Ge", "Core levels after adsorption of AlCl3 on Si(100), changing how the surface is ended"], "slab": "The slab was cut from the bulk crystal, with 7 atomic layers and an H-capped back. The lowest 2 layers and their H are held. Here its cell has 56 Si, 16 H, 11 Cl and Al in all, on 1.18 nm², which makes 0.85 of the added species per nm².", "definition": "A binding energy is the energy that takes one electron out of that atom's core shell, with the other electrons relaxed and the nuclei held, as in the main line of an X-ray photoelectron spectrum (XPS). It counts from the clean face's vacuum level, with the substrate's own lines held where they are on the clean face, as spectra are aligned in practice. A measured spectrum counts from the sample's Fermi level, and so lies several eV lower, so it's the distances between the lines here, the substrate's included, that compare with one. A shift is this line less the other, so that a positive one is a higher binding energy. Its initial-state part is the change in the depth of the shell's Kohn–Sham level without a hole, and its final-state part is the rest, which is negative where the hole is better screened. Satellites, multiplets and vibrations are left out.", "method": "Plane-wave PAW DFT in VASP 6.6.1, in r²SCAN, HSE06 and PBEsol, all on that one structure, with a cutoff of 450 eV, real-space projectors, Gaussian smearing of 0.05 eV, a shifted 2×2 mesh, and the Coulomb kernel cut off across the vacuum. The PAW files are Si_GW, H, Cl_GW and Al_GW. Each energy is the difference of two self-consistent total energies, with and without the hole (ΔSCF). The hole is spherical and has no spin, and the rest of the core is frozen. The runs have no spin. The electron leaves the slab. Our own classical correction turns the thin slab, with a hole in every cell, into a thick solid with one hole. It treats the hole as a charge in a layered dielectric (after Komsa and Pasquarello, Phys. Rev. Lett. 110, 095505, 2013), whose permittivity is the slab's own answer to a field in r²SCAN. With a hole the bands' fillings are held, with few or no empty bands, so VASP's warnings of too few bands and of their order are expected. The energy is minimised until a step gains under 3 meV, or for at most 16 steps (twice, if those still gain over 30), in PBEsol from the ground state's orbitals, and then in each other functional from the last one's. That aims at the state which grows out of the ground state, though where the hole pulls an empty level down, electrons can drift into it. HSE06 took one point of that mesh, plus r²SCAN's change from there to the whole mesh. Charges are Bader's, from critic2, and count the hole's own. They're only a rough guide to a shift, since a hole makes its atom's basin swell, and the border between two atoms of one element moves easily. So a species' gain of Bader electrons overstates what the hole draws from the slab, most of all where its atom is bonded to the surface. A bond here is a distance within about 0.4 Å of the sum of two covalent radii.", "scale": "The calculation gives only differences, so each functional is made to match one measured line of each element, which no shift depends on: Al 2p3/2 at 72.7 eV from the Fermi level in aluminium (as given by Preobrajenski et al., 2021), with HSE06 made to match r²SCAN on AlCl3 gas instead; Cl 2p3/2 at 207.39 eV in HCl gas (as given by Beach, 1985); Si 2p3/2 at 107.1 eV in SiH4 gas (our estimate from the 107.3 eV that Ozaki et al., 2016 give for Si 2p, which we take for the doublet's centre). ", "known_errors": "Our lab check was on bare and ended faces of Si, Ge, diamond and SiC, small organic molecules on Si and Ge, and bare III–V faces. r²SCAN missed 31 measured shifts between two lines of one element in one sample by 0.12 eV on average, or 25% of their mean size (HSE06 by 0.12 eV and PBEsol by 0.14 eV), and by 0.6 at most, and had the right sign in 24 of the 25 of 0.2 eV or more. It missed 6 distances between lines of unlike elements by 0.17 eV on average, or 0.06% (HSE06 by 0.16 eV and PBEsol by 0.24 eV), and by 0.3 at most. In a change of those from one species or surface to another it missed by 0.23 eV, or 25% of the changes' mean size. That met our own marks. It had no case like this one, with such a species on this sort of substrate, so these values' errors may be larger. The scale of Al is set in a metallic crystal, and carries over to other materials less well. On such scales r²SCAN's binding energies of gases were off from measurements by -0.1 to +0.1 eV for Sn, -1.2 to -0.3 eV for Ti, -1.1 to -0.3 eV for Cr, +0.3 to +0.4 eV for Fe and +0.2 to +0.9 eV for Co (at most 0.3%), and no other element was tested. A distance between such a line and another element's has that error too, and shifts between like compounds should be surer. On the molecules by which we chose the PAW files, r²SCAN's shifts differed on average from those of all-electron PySCF, whose whole core relaxes, by 0.15 eV for Al (6%; 6 molecules; 0.09 eV in the final-state part alone), 0.09 eV for Cl (3%; 7 molecules; 0.03 eV in the final-state part alone) and 0.18 eV for Si (7%; 6 molecules; 0.11 eV in the final-state part alone). In tests on a few insulators and semiconductors, a line moved by 0.03 eV on average and 0.16 at most with the holes twice as far apart, at the same coverage (21 holes, in PBEsol); by 0.03 eV on average and 0.10 at most with a thicker slab (9 holes, in PBEsol); by 0.01 eV on average and 0.08 at most with a finer k-mesh (15 holes, in PBEsol); by 0.03 eV on average and 0.13 at most with a cutoff of 600 eV and exact projectors (9 holes, in r²SCAN). No shift of a surface species from a free molecule was checked against measurements, and such a one also has the error of the face's vacuum level. The lines are for this coverage, and include the field of the species in the other cells. In three PBEsol tests outside metals, a quarter of the coverage moved a line by 0.14 to 0.37 eV, or 14 to 27% of the species' change to the vacuum level. A line also depends on its structure: bonds 0.02 Å shorter moved one molecule's Hf 4f by 0.22 eV.", "substrate": {"about": "Its own lines are of a hole on one atom near the clean slab's middle, which is only 6 Å under its outermost atoms, moved by their initial-state shifts to the mean of that element's atoms there.", "binding_energy_eV": {"Si 2p3/2": {"r²SCAN": 104.93, "HSE06": 105.07, "PBEsol": 105.01}}, "standard_deviation_of_those_atoms'_levels_in_r²SCAN_eV": {"Si": 0.14}, "electronic_permittivity_in_the_slab's_middle_in_r²SCAN": 11.3, "change_of_the_vacuum_level_from_the_clean_face's_in_r²SCAN_eV": 0.72}, "lines": [{"line": "Al 2p3/2", "atom": "Al1", "which_is": "Al in AlCl3, bonded to 3 Cl, and to Cl of the surface", "atoms_like_it_with_itself": 1, "bond_lengths_ang": {"Cl": [2.08, 2.09, 2.09], "surface Cl": [2.56]}, "height_over_the_clean_face's_outermost_heavy_atom_ang": 2.3, "binding_energy_eV": {"r²SCAN": 80.39, "HSE06": 80.4, "PBEsol": 80.1}, "shifts": [{"from": "free AlCl3's Al bonded to 3 Cl", "eV": {"r²SCAN": -2.24, "HSE06": -2.24, "PBEsol": -2.31}, "initial-state_part_in_r²SCAN_eV": -0.82, "final-state_part_in_r²SCAN_eV": -1.42}], "in_r²SCAN": {"bader_charge_without_and_with_the_hole_e": [2.37, 2.49], "species'_gain_of_bader_electrons_with_the_hole": 0.2, "correction_for_the_hole's_images_already_included_eV": 3.31}}, {"line": "Cl 2p3/2", "atom": "Cl2", "which_is": "Cl in AlCl3, bonded to Al", "atoms_like_it_with_itself": 3, "bond_lengths_ang": {"Al": [2.08]}, "height_over_the_clean_face's_outermost_heavy_atom_ang": 2.4, "binding_energy_eV": {"r²SCAN": 204.15, "HSE06": 204.15, "PBEsol": 204.14}, "shifts": [{"from": "free AlCl3's Cl bonded to Al", "eV": {"r²SCAN": -2.28, "HSE06": -2.28, "PBEsol": -2.3}, "initial-state_part_in_r²SCAN_eV": -0.94, "final-state_part_in_r²SCAN_eV": -1.34}], "in_r²SCAN": {"bader_charge_without_and_with_the_hole_e": [-0.79, 0.03], "species'_gain_of_bader_electrons_with_the_hole": 0.08, "correction_for_the_hole's_images_already_included_eV": 3.33}}, {"line": "Cl 2p3/2", "atom": "Cl3", "which_is": "surface Cl bonded to Si, and to Al of the species", "atoms_like_it_with_itself": 1, "bond_lengths_ang": {"Si": [2.13], "species Al": [2.56]}, "height_over_the_clean_face's_outermost_heavy_atom_ang": -0.1, "binding_energy_eV": {"r²SCAN": 205.15, "HSE06": 205.16, "PBEsol": 205.03}, "in_r²SCAN": {"bader_charge_without_and_with_the_hole_e": [-0.78, -0.09], "correction_for_the_hole's_images_already_included_eV": 2.84}}], "agreement_of_the_functionals": {"shifts_whose_sign_they_agree_on": 2, "shifts_whose_sign_they_disagree_on": 0, "their_mean_span": "0.04 eV, or 2% of the shifts' mean size"}, "clean_face's_top_atoms'_binding_energies_in_r²SCAN_eV": ["Cl bonded to Si, 0.0 Å deep: 204.56"], "structure": {"about": "In Å, with z along the outward normal. The atoms with lines are numbered, and the rest of the species and the slab's nearest atoms follow.", "cell_ang": [[10.872, 0.0, 0.0], [0.0, 10.872, 0.0], [0.0, 0.0, 24.0]], "atoms": ["Al1 0.00 0.00 0.00", "Cl2 -0.50 -2.02 0.06", "Cl3 -0.64 0.64 -2.40", "Cl -1.39 1.38 0.72", "Cl 2.02 0.51 0.06", "Si 0.04 -0.04 -4.30"]}, "run_times": ["the ground state of a slab in VASP, in PBEsol and then r²SCAN, with its answer to a field (84 atoms): 491 s on 16 vCPUs (AMD EPYC).", "the ground state of a slab in VASP, in PBEsol and then r²SCAN and then HSE06 (84 atoms): 757 s on 16 vCPUs (Intel Xeon).", "a core hole of a slab in VASP, in PBEsol and then r²SCAN, 3 runs (84 atoms): 215 to 324 s each on 16 vCPUs (AMD EPYC, Intel Xeon).", "a core hole of a slab in VASP, in PBEsol and then r²SCAN and then HSE06, 3 runs (84 atoms): 383 to 495 s each on 16 vCPUs (AMD EPYC, Intel Xeon)."]}